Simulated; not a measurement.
{"material": "Fm-3m Co₂FeSi(110) on Fd-3m LaRh₂(110)", "family": "joints between two conductors", "design": {"substrate": "LaRh2", "film": "Co2FeSi", "fit": 1}, "method": "One abrupt interface between two stoichiometric slabs in vacuum, at 0 K, with the film strained to the substrate. Indices are on the axes of each space group's standard setting. Each crystal was relaxed beforehand in r²SCAN+rVV10 in VASP. The learned potential PET-MAD ranked its faces and endings, and with D3 chose the arrangement, and but for magnetic metals and some other magnets set the film's thinning and inner displacements and each slab's far face, which DFT holds as they are. r²SCAN+rVV10 in our DFT code (PAW, 480 eV, dipole correction) relaxed up to 6 Å on each side of the interface, and the same atoms of each slab alone, for up to three pairs of endings. The values are those of the pair with the highest work of separation less the cost of its two cuts, which is the potential's less what the bare slabs gain in DFT.", "check_against_measurements": {"summary": "The works were compared with published values for 30 pairs. The 6 pairs of solid elements, whose values rest on estimated surface energies, were 0.27 J/m² off (root mean square), but the 24 of a metal on a carbide, nitride or boride, mostly measured as liquid drops and then raised by 28% (the median by which the solid metals' calculated surface energies exceed their liquids' measured surface tensions), were 1.3 J/m² too high on average, and their differences hardly beat predicting none (1.15 against 1.26 J/m²). The work functions of 41 faces, nearly all of elements, were 0.31 eV off, and 0.11 eV too low on average. Works between other compounds, and the distance, are unchecked. About a fifth of the library was added after this comparison: most of its magnets, ordered alloys and semimetals, every crystal of over 24 atoms, and those with Pr, Nd or a noble gas.", "properties": {"work of separation": {"bar": "missed, with an error in a change of 1.18 J/m², against a bar of 0.45 and 1.44 for predicting no change", "least_change_taken_as_resolved": "1.45 J/m²"}, "contact potential": {"bar": "missed, with an error in a change of 0.41 eV, against a bar of 0.30 and 0.82 for predicting no change", "least_change_taken_as_resolved": "0.45 eV"}}}, "warnings": ["r²SCAN often makes a magnetic metal's moments too large, as it may Co₂FeSi's.", "Nothing tests how far the two crystals would react in time, or whether this interface could be grown. Other faces, endings or oxygen contents can give very different values."], "substrate": {"formula": "LaRh2", "space_group": "Fd-3m", "lattice_lengths_A": [7.628, 7.628, 7.628], "face": "(110)", "cells_in_the_ending": 1, "outer_planes_before_relaxing": "Rh₂, La₂Rh₂ at 1.3 Å, Rh₂ at 2.7 Å", "on_the_relaxed_bare_face": "each element's outermost atom lies at a depth of 0.0 Å for Rh and 0.8 Å for La", "bare_work_function_eV": 3.87}, "film": {"formula": "Co2FeSi", "space_group": "Fm-3m", "lattice_lengths_A": [5.587, 5.587, 5.587], "face": "(110)", "cells_in_the_ending": 1, "outer_planes_before_relaxing": "Co₂FeSi, Co₂FeSi at 2.0 Å", "on_the_relaxed_bare_face": "each element's outermost atom lies at a depth of 0.0 Å for Si, 0.0 Å for Fe and 0.2 Å for Co", "note": "The lattice lengths are the unstrained crystal's, and the bare levels the strained film's.", "bare_work_function_eV": 5.04}, "fit": "2 cells of Co₂FeSi(110) on 1 of LaRh₂(110), with [001] along [1-10], in 41.1 Å² and 78 atoms; the film is strained by −3.5% and −3.5% in the plane and +3.8% along its normal", "values": {"work_of_separation_J_per_m2": 3.51, "shortest_distance_across_A": 2.35, "contact_potential_eV": 1.16}, "standard_errors": {}, "definitions": {"work_of_separation_J_per_m2": "The energy to part the interface into two relaxed slabs, with the film still strained.", "shortest_distance_across_A": "The shortest distance between an atom of the substrate and one of the film.", "contact_potential_eV": "The film's work function less the substrate's, on the bare faces that join."}, "search": ["the learned potential PET-MAD, with D3's dispersion, relaxed 30 placings of 3 pairs of endings, and has a work of separation of 3.61 J/m² for this one", "LaRh₂ ends, before relaxing and in one cell of its face, in Rh₂, La₂Rh₂ at 1.3 Å, Rh₂ at 2.7 Å", "Co₂FeSi ends, before relaxing and in one cell of its face, in Co₂FeSi, Co₂FeSi at 2.0 Å", "the potential has no spin, and was given Ni in place of Co and Cr in place of Fe", "in the search, magnetic Co₂FeSi kept its bulk's structure throughout"], "other_endings": ["in the same DFT with LaRh₂ ending in Rh, La₂Rh₂ at 1.3 Å, Rh₂ at 2.7 Å (the cut goes through a plane of Rh₂, and leaves it partly filled, with Rh), which ranks 0.39 J/m² behind: contact potential +1.40 eV and work of separation 3.10 J/m², with a bare work function of 3.64 eV for LaRh₂ and Si–Rh nearest across (its joined cell's furthest atom, of Rh, moved 0.68 Å)", "in the same DFT with LaRh₂ ending in La₂Rh₂, Rh₂ at 1.3 Å, La₂Rh₂ at 2.7 Å, which ranks 0.71 J/m² behind: contact potential +2.09 eV and work of separation 2.79 J/m², with a bare work function of 2.94 eV for LaRh₂ and Si–Rh nearest across (its joined cell's furthest atom, of La, moved 0.29 Å)"], "bonding": "shortest distance across 2.35 Å (Si–Rh, the film's atom first); contacts within 1.17 times their covalent radii and 0.7 Å of both atoms' shortest: Si–Rh 4.9 per nm² at 2.35 Å, Fe–Rh 4.9 per nm² at 2.42 Å, Co–Rh 9.7 per nm² at 2.68–2.75 Å, Co–La 4.9 per nm² at 3.18 Å", "magnetism": ["bulk Co₂FeSi is ferromagnetic, with 1.5 µB on Co and 3.1 µB on Fe and 6.0 µB for each formula unit, which came lowest from 10 collinear starts in VASP's r²SCAN before it was relaxed, by 186 meV for each magnetic atom; longer and non-collinear orders weren't tried, and the real crystal's may differ", "in our DFT code's spheres, which differ from VASP's, its magnetic atoms nearest the interface have 1.3 to 1.5 µB on Co and 2.9 µB on Fe, against 1.4 µB on Co and 3.1 µB on Fe at the bare face; inside the slab they have 1.4 µB on Co and 3.0 µB on Fe", "with spins started as in the bulk, the joined cell has 67.7 µB, and its parts 67.5"], "moments_of_the_structures_atoms_bohr_magnetons": [-0.0, -0.0, 0.0, 0.01, 0.01, 0.01, 0.0, 0.0, -0.0, -0.0, 0.01, 0.01, 0.0, 0.0, 0.0, 0.0, -0.0, -0.0, -0.0, -0.0, -0.01, -0.01, 0.0, 0.0, -0.02, -0.02, -0.03, 0.04, 0.14, 0.14, 1.5, 1.5, 3.02, -0.05, 1.44, 1.44, 2.97, -0.01, 1.45, 1.45, 3.01, -0.01, 1.45, 1.45, 3.0, -0.01, 1.38, 1.41, 2.97, -0.01, 1.48, 1.48, 2.91, -0.04, 1.5, 1.5, 3.02, -0.05, 1.44, 1.44, 2.97, -0.01, 1.45, 1.45, 3.01, -0.01, 1.44, 1.44, 3.0, -0.01, 1.41, 1.38, 2.94, -0.02, 1.26, 1.26, 2.91, -0.04], "structure": {"cell_A": [[5.394, 0.0, 0.0], [0.0, 7.628, 0.0], [0.0, 0.0, 38.4]], "symbols": "La La Rh Rh Rh Rh La La Rh Rh Rh Rh La La Rh Rh Rh Rh La La Rh Rh Rh Rh La La Rh Rh Rh Rh Co Co Fe Si Co Co Fe Si Co Co Fe Si Co Co Fe Si Co Co Fe Si Co Co Fe Si Co Co Fe Si Co Co Fe Si Co Co Fe Si Co Co Fe Si Co Co Fe Si Co Co Fe Si", "substrate_atoms": 30, "positions_from_the_learned_potential_A": [[5.38, 2.22, 7.09], [2.69, 7.33, 7.12], [4.05, 4.76, 7.32], [1.36, 4.76, 7.32], [2.7, 2.84, 8.45], [0.0, 6.69, 8.45], [2.7, 5.73, 9.93], [0.0, 3.8, 9.93], [1.35, 0.95, 9.76], [4.05, 0.95, 9.76], [0.0, 6.7, 11.16], [2.7, 2.83, 11.16], [0.0, 1.91, 12.53], [2.7, 0.0, 12.53], [4.05, 4.77, 12.53], [1.35, 4.77, 12.53], [2.7, 2.86, 13.88], [0.0, 6.67, 13.88], [2.7, 5.75, 15.26], [5.39, 3.79, 15.26], [1.35, 0.96, 15.25], [4.04, 0.96, 15.25], [0.01, 6.72, 16.55], [2.68, 2.82, 16.56], [5.37, 2.06, 18.13], [2.71, 7.48, 18.14], [4.04, 4.77, 17.92], [1.34, 4.77, 17.85], [2.65, 2.91, 19.18], [0.05, 6.63, 19.18], [5.39, 2.86, 31.31], [2.69, 2.86, 31.31], [4.04, 4.77, 31.31], [1.34, 4.77, 31.31], [2.69, 4.77, 29.26], [5.39, 4.77, 29.26], [1.34, 2.86, 29.26], [4.04, 2.86, 29.26], [5.39, 2.86, 27.21], [2.69, 2.86, 27.21], [4.04, 4.77, 27.21], [1.34, 4.77, 27.21], [2.69, 4.77, 25.16], [5.39, 4.77, 25.16], [1.34, 2.86, 25.16], [4.04, 2.86, 25.16], [5.39, 2.86, 23.11], [2.69, 2.86, 23.11], [4.04, 4.77, 23.11], [1.34, 4.77, 23.11], [2.69, 4.77, 21.06], [5.39, 4.77, 21.06], [1.34, 2.86, 21.06], [4.04, 2.86, 21.06], [5.39, 6.67, 31.31], [2.69, 6.67, 31.31], [4.04, 0.95, 31.31], [1.34, 0.95, 31.31], [2.69, 0.95, 29.26], [5.39, 0.95, 29.26], [1.34, 6.67, 29.26], [4.04, 6.67, 29.26], [5.39, 6.67, 27.21], [2.69, 6.67, 27.21], [4.04, 0.95, 27.21], [1.34, 0.95, 27.21], [2.69, 0.95, 25.16], [5.39, 0.95, 25.16], [1.34, 6.67, 25.16], [4.04, 6.67, 25.16], [5.39, 6.67, 23.11], [2.69, 6.67, 23.11], [4.04, 0.95, 23.11], [1.34, 0.95, 23.11], [2.69, 0.95, 21.06], [5.39, 0.95, 21.06], [1.34, 6.67, 21.06], [4.04, 6.67, 21.06]], "relaxed_positions_A": [[5.38, 2.22, 7.09], [2.69, 7.33, 7.12], [4.05, 4.76, 7.32], [1.36, 4.76, 7.32], [2.7, 2.84, 8.45], [0.0, 6.69, 8.45], [2.7, 5.73, 9.93], [0.0, 3.8, 9.93], [1.35, 0.95, 9.76], [4.05, 0.95, 9.76], [0.0, 6.7, 11.16], [2.7, 2.83, 11.16], [0.0, 1.91, 12.53], [2.7, 0.0, 12.53], [4.05, 4.77, 12.53], [1.35, 4.77, 12.53], [2.7, 2.86, 13.88], [0.0, 6.67, 13.88], [2.7, 5.76, 15.26], [5.39, 3.78, 15.26], [1.35, 0.95, 15.24], [4.05, 0.95, 15.28], [0.03, 6.67, 16.52], [2.67, 2.86, 16.52], [5.42, 2.03, 18.15], [2.67, 7.5, 18.15], [4.04, 4.77, 17.82], [1.35, 4.77, 18.02], [2.79, 2.83, 19.12], [-0.1, 6.7, 19.12], [5.39, 2.86, 31.17], [2.7, 2.86, 31.17], [4.04, 4.77, 31.17], [1.35, 4.77, 31.17], [2.7, 4.77, 29.12], [5.39, 4.77, 29.12], [1.35, 2.86, 29.12], [4.04, 2.86, 29.12], [5.39, 2.86, 27.07], [2.7, 2.86, 27.07], [4.04, 4.77, 27.07], [1.35, 4.77, 27.07], [2.7, 4.77, 25.05], [5.39, 4.76, 25.05], [1.35, 2.86, 25.06], [4.04, 2.86, 25.06], [5.41, 2.86, 23.08], [2.69, 2.87, 23.07], [4.04, 4.77, 22.99], [1.35, 4.77, 22.97], [2.72, 4.74, 21.0], [5.37, 4.79, 21.0], [1.3, 2.85, 21.02], [4.1, 2.83, 21.07], [5.39, 6.68, 31.17], [2.7, 6.68, 31.17], [4.04, 0.96, 31.17], [1.35, 0.96, 31.17], [2.7, 0.96, 29.12], [5.39, 0.96, 29.12], [1.35, 6.68, 29.12], [4.04, 6.68, 29.12], [5.39, 6.68, 27.07], [2.7, 6.68, 27.07], [4.04, 0.96, 27.07], [1.35, 0.96, 27.07], [2.7, 0.95, 25.08], [5.39, 0.95, 25.08], [1.34, 6.67, 25.06], [4.05, 6.67, 25.06], [5.4, 6.66, 23.07], [2.68, 6.67, 23.08], [4.04, 0.95, 23.06], [1.35, 0.95, 23.04], [2.7, 0.97, 21.14], [5.39, 0.94, 21.14], [1.4, 6.69, 21.02], [3.99, 6.7, 21.07]], "largest_force_eV_per_A": 0.068}, "run_times": ["structure search with the learned potential PET-MAD and D3 (78 atoms): 195 s on 16 vCPUs (AMD EPYC).", "r²SCAN+rVV10 relaxation of a slab in our DFT code, 7 runs (30 to 78 atoms): 32 to 2,703 s each on 16 vCPUs (AMD EPYC, Intel Xeon).", "r²SCAN+rVV10 single point of a slab in our DFT code, 7 runs (30 to 78 atoms): 25 to 1,177 s each on 16 vCPUs (AMD EPYC, Intel Xeon)."]}